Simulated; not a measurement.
{"formula": "C24H30Fe4O14", "space_group": "P-1", "property": "altermagnetism and spin splitting", "method": {"name": "r²SCAN+rVV10", "program": "dft", "known_error": "Its classing of a given order agreed with a second analysis for all 137 antiferromagnets in our tests, so it is as sure as the calculated order and structure."}, "notes": ["The remaining notes are on the crystal's structure and ground state.", "Without a U, the gap in r²SCAN+rVV10 of a compound with moments on an open d shell can be several times too narrow.", "r²SCAN+rVV10 can choose the wrong magnetic order, or give one to a crystal that really has none."], "values": {"is_altermagnet": false, "largest_spin_moment_within_a_sphere_μB": 3.63}, "structure": {"cell": {"a": 4.968, "b": 11.872, "c": 12.373, "alpha": 61.89, "beta": 86.18, "gamma": 91.61}, "sites": [["Fe", "2i", 0.0217, 0.1393, 0.3913], ["Fe", "2i", 0.4324, 0.9876, 0.6252], ["H", "2i", 0.1035, 0.8037, 0.1882], ["H", "2i", 0.0983, 0.8034, 0.9859], ["H", "2i", 0.1215, 0.4212, 0.543], ["H", "2i", 0.1309, 0.4808, 0.9471], ["H", "2i", 0.2164, 0.1582, 0.9699], ["H", "2i", 0.2296, 0.0315, 0.8492], ["H", "2i", 0.2863, 0.491, 0.3282], ["H", "2i", 0.3062, 0.6575, 0.3973], ["H", "2i", 0.2896, 0.4183, 0.1659], ["H", "2i", 0.3386, 0.9208, 0.0768], ["H", "2i", 0.3222, 0.4339, 0.8527], ["H", "2i", 0.3299, 0.2753, 0.0755], ["H", "2i", 0.3441, 0.656, -0.006], ["H", "2i", 0.3834, 0.5498, 0.6291], ["H", "2i", 0.4211, 0.315, 0.7114], ["C", "2i", -0.0028, 0.8758, 1.0013], ["C", "2i", 0.0151, 0.0026, 0.8798], ["C", "2i", 0.1045, 0.0244, 0.215], ["C", "2i", 0.122, 0.8938, 0.1018], ["C", "2i", 0.2546, 0.2611, 0.5283], ["C", "2i", 0.3158, 0.3889, 0.5245], ["C", "2i", 0.337, 0.4662, 0.9217], ["C", "2i", 0.392, 0.7019, 0.7627], ["C", "2i", 0.4306, 0.4859, 0.3931], ["C", "2i", 0.4569, 0.3645, 0.0341], ["C", "2i", 0.4924, 0.6179, 0.3819], ["C", "2i", 0.4922, 0.4079, 0.1322], ["O", "2i", 0.0566, 0.9309, 0.7307], ["O", "2i", 0.0704, 0.2567, 0.4644], ["O", "2i", 0.1469, 0.6991, 0.7459], ["O", "2i", 0.2463, 0.9896, 0.487], ["O", "2i", 0.3473, 0.0106, 0.2327], ["O", "2i", 0.3933, 0.1696, 0.5916], ["O", "2i", 0.4459, 0.1993, 0.3019]], "relaxed_in": "r²SCAN+rVV10", "starting_structure": "a measured one from the Crystallography Open Database"}, "ground_state": {"method": "r²SCAN+rVV10", "program": "dft", "energy_above_hull_meV_per_atom": 104, "magnetic_order": "antiferromagnetic"}, "notes_on_the_results": {"notes": ["In the calculated order, spins are parallel out to 2.75 Å, and opposed in all of the Fe2–Fe2 pairs at 3.00 Å and in all of the Fe1–Fe1 pairs at 3.12 Å. An element's sites are numbered as they come in the structure. The real crystal's pattern can be another.", "It isn't an altermagnet, since an inversion takes one spin's atoms to the other's, which makes the two spins' bands the same at every k-point. None of the orders that were searched is one."]}}